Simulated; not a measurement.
{"formula": "MgZn7Se8", "space_group": "F-43m", "property": "a dopant's or impurity's charge states, levels and formation energy", "of": {"defect": "interstitial Co"}, "series": ["Guests between the atoms in MgZn7Se8 (F-43m)", "Co between the atoms in different crystals"], "results": {"r²SCAN": {"method": {"name": "r²SCAN supercell at one k-point, searched from several starting structures in PBEsol, corrected for its size, and set against HSE06's band edges, with the energies of the states that are stable or nearly so from a larger supercell of 128 atoms", "program": "VASP 6.6.1 for the supercells and the alignment of the band edges, and our DFT code for the host's permittivities, gap in HSE06 and competing phases, with our own scripts for the search, the relaxations and the size correction", "known_error": "As it's run here, against 10 measured levels of interstitials (all in Si or Ge), this method was 0.08 eV off on average, or 7% of the gap (18% at worst), where guessing mid-gap is 27% off. Any that it didn't find in the gap (2) count as at its edge. That passed our mark. The tests of the method as it's run here weren't blind: the calculation, and our rules for which values count, were refined after results on those cases had been seen, though nothing was fitted to them. Formation energies were checked only for 8 interstitial 3d metals in Si, and were 0.43 eV (16%) from measured ones on average, and mostly too low.", "formation_energies": "They are VASP's, all lowered by 0.02 eV, which is our DFT code's difference from it on single points at a charge of +1, each with its own elements. That is because VASP's PAW files here are lighter."}, "values": {"host_band_gap_in_HSE06_eV": 2.5, "stable_charges": [2, 1, 0], "further_charges_may_be_stable": true, "transition_levels": [{"charges": "+2/+1", "above_valence_band_eV": 0.51, "below_conduction_band_eV": 1.98}, {"charges": "+1/0", "above_valence_band_eV": null, "below_conduction_band_eV": null}], "formation_energy_with_fermi_level_at_valence_band_top_eV": {"+3": 0.49, "+2": -0.11, "+1": 0.4, "0": null}, "formation_energy_with_fermi_level_in_mid_gap_eV": 1.65, "growth_for_these_energies": {"favours_the_defect": "most", "chemical_potentials_from_elements_at_0_K_eV": {"Co": 0.0}, "in_equilibrium_with": ["elemental Co"]}, "unpaired_electrons": {"+2": 3, "+1": 2}, "capture_of_a_carrier": {"charge_before": 2, "captures": "electron", "zero_phonon_line_eV": 1.98, "relaxation_energy_eV": 0.61, "mean_phonon_energy_meV": null, "huang_rhys_factor": null, "classical_barrier_to_nonradiative_capture_eV": null, "emission_peak_if_radiative_eV": 1.37, "emission_width_at_300_K_eV": null}}, "bader_charges": {"method": "Bader's partition of r²SCAN's density in our DFT code, on VASP's structures and spins, in units of e. They are usually much smaller than formal charges.", "by_the_cell's_charge": {"+2": {"guest": 0.75, "nearest_neighbours": [{"element": "Zn", "count": 3, "mean_charge": 0.84, "in_the_perfect_crystal": 0.84}, {"element": "Se", "count": 4, "mean_charge": -0.93, "in_the_perfect_crystal": -0.94}]}, "+1": {"guest": 0.54, "nearest_neighbours": [{"element": "Zn", "count": 4, "mean_charge": 0.8, "in_the_perfect_crystal": 0.84}, {"element": "Se", "count": 6, "mean_charge": -0.93, "in_the_perfect_crystal": -0.94}]}}}, "second_code": {"method": "Our DFT code repeated the stable states in r²SCAN as single points on VASP's structures and spins, with its own PAW files and its own energies of the elements. It then searched each for a lower electronic state, with the spin free and the atoms held. The structures, the band edges, any change in a larger supercell and any hydrogen-like estimate are taken from the first calculation, so those aren't checked.", "levels_above_valence_band": {"(+2/+1)": {"VASP_eV": 0.51, "dft_eV": 0.51, "difference_as_percent_of_the_gap": -0.1}}, "formation_energy_from_the_elements_in_mid_gap": {"VASP_eV": 1.67, "dft_eV": 1.65, "difference_as_percent": -1.4}, "search_by_charge": {"+2": "It found no state more than 0.05 eV lower.", "+1": "It found no state more than 0.05 eV lower."}}}, "HSE06": {"method": {"name": "HSE06 supercell at one k-point, with the atoms relaxed from where r²SCAN left them after a search in PBEsol, and corrected for its size, with r²SCAN's changes of energy in a larger supercell of 128 atoms", "program": "Our DFT code, after the semilocal runs in VASP 6.6.1, with our own scripts for the search, the relaxations and the size correction", "known_error": "As it's run here, against 9 measured levels of interstitials (all in Si or Ge), this method was 0.13 eV off on average, or 12% of the gap (28% at worst), where guessing mid-gap is 26% off. Any that it didn't find in the gap (2) count as at its edge. That missed our pass mark, since it lacked over a fifth of the levels. It gave no value for 1 more. The tests of the method as it's run here weren't blind: the calculation, and our rules for which values count, were refined after results on those cases had been seen, though nothing was fitted to them."}, "values": {"host_band_gap_eV": 2.5, "stable_charges": [2, 1, 0], "further_charges_may_be_stable": true, "transition_levels": [{"charges": "+2/+1", "above_valence_band_eV": 0.59, "below_conduction_band_eV": 1.91}, {"charges": "+1/0", "above_valence_band_eV": null, "below_conduction_band_eV": null}], "capture_of_a_carrier": {"charge_before": 2, "captures": "electron", "zero_phonon_line_eV": 1.91, "relaxation_energy_eV": 0.65, "mean_phonon_energy_meV": null, "huang_rhys_factor": null, "classical_barrier_to_nonradiative_capture_eV": null, "emission_peak_if_radiative_eV": 1.25, "emission_width_at_300_K_eV": null}}}, "DD-RSH-CAM": {"method": {"name": "DD-RSH-CAM supercell at one k-point, with the atoms relaxed from where r²SCAN left them after a search in PBEsol, and corrected for its size, with r²SCAN's changes of energy in a larger supercell of 128 atoms", "program": "Our DFT code, after the semilocal runs in VASP 6.6.1, with our own scripts for the search, the relaxations and the size correction", "known_error": "As it's run here, against 9 measured levels of interstitials (all in Si or Ge), this method was 0.23 eV off on average, or 20% of the gap (54% at worst), and mostly too high, where guessing mid-gap is 26% off. Any that it didn't find in the gap (2) count as at its edge. That missed our pass mark, since it lacked over a fifth of the levels. It gave no value for 1 more. The tests of the method as it's run here weren't blind: the calculation, and our rules for which values count, were refined after results on those cases had been seen, though nothing was fitted to them."}, "values": {"host_band_gap_eV": 3.2, "stable_charges": [2, 1, 0], "further_charges_may_be_stable": true, "transition_levels": [{"charges": "+2/+1", "above_valence_band_eV": 1.78, "below_conduction_band_eV": 1.42}, {"charges": "+1/0", "above_valence_band_eV": null, "below_conduction_band_eV": null}], "capture_of_a_carrier": {"charge_before": 1, "captures": "hole", "zero_phonon_line_eV": 1.78, "relaxation_energy_eV": 0.55, "mean_phonon_energy_meV": null, "huang_rhys_factor": null, "classical_barrier_to_nonradiative_capture_eV": null, "emission_peak_if_radiative_eV": 1.23, "emission_width_at_300_K_eV": null}}}}, "agreement": "The functionals r²SCAN, HSE06 and DD-RSH-CAM agree that this defect can turn positive (a donor level), and that it is stable at a charge of +2, +1 and 0. A level counts here however deep it is, and needn't dope the crystal. Further charges may be stable in each. The one level that can be compared is (+2/+1): r²SCAN, HSE06 and DD-RSH-CAM put it 20%, 24% and 56% of the way up their gaps, and differ by 36% of the gap. Levels that aren't settled in r²SCAN, HSE06 and DD-RSH-CAM are left out of this comparison, and may differ more. These results aren't independent: the hybrids start from r²SCAN's structures and spins, or from each other's, and try no other charge, and r²SCAN takes HSE06's band edges.", "formation_energy_from_the_elements_in_mid_gap": {"about": "The guest comes from its element at 0 K, and any atom that it replaces returns to its own, so no compound limits their chemical potentials. The Fermi level is in the middle of HSE06's gap, and each method has its own lowest charge there. The elements have r²SCAN's structures and magnetic orders in each method, but for weak moments and moves worth under 0.05 eV, and any change that r²SCAN found in a larger supercell is added in each. Unless it's noted otherwise, the r²SCAN and rev-vdW-DF2 values are VASP's, shifted by our DFT code's difference from it on single points in r²SCAN. The HSE06 value comes from the same code and supercells as its levels, with no dispersion forces. The rev-vdW-DF2 value comes from single points in VASP on r²SCAN's structures and spins, at each charge within 0.5 eV of the lowest in r²SCAN. HSE06's and rev-vdW-DF2's formation energies haven't been checked against measurements.", "r²SCAN": {"program": "VASP, shifted towards our DFT code", "charge": 1, "energy_eV": 1.65}, "HSE06": {"no_value": "It isn't settled in this method."}, "rev-vdW-DF2": {"program": "VASP, shifted towards our DFT code", "charge": 1, "energy_eV": 2.21}, "agreement": {"on_the_sign": "they agree", "spread_eV": 0.56, "spread_as_percent_of_the_mean_size": 29}}, "explaining_quantities": {"about": "These are for the first supercell, and the charges that came out stable, except those whose energy is only an estimate. Each functional relaxes from the last one's structure, and stops once it's predicted to gain under 8 meV more (16 in r²SCAN, after its first step), so distances may be a few hundredths of an Å off its own minimum, or still the last one's. One k-point can split bonds that should be equal, by as much as 6% for a soft centre in a narrow gap, and so a splitting of that size doesn't show a real distortion. A guest's move off its site may be false too. Orbitals are Kohn–Sham ones at the supercell's one k-point, which misses the band edges, and count from that functional's own valence-band top with no correction for the cell's charge, so they aren't transition levels. The nearest atoms needn't all be bonded.", "host_band_edges_on_r²SCAN's_structure_with_the_mean_potentials_aligned": {"r²SCAN": {"valence_band_top_eV": 0.0, "conduction_band_bottom_eV": 1.95}, "HSE06": {"valence_band_top_eV": -0.34, "conduction_band_bottom_eV": 2.16}}, "host_static_permittivity_in_r²SCAN_principal_values": [9.2, 9.2, 9.2], "r²SCAN": {"moments_and_shares": "within VASP's atomic spheres", "by_charge": {"+2": {"nearest_atoms_Å": {"Se": [2.44, 2.44, 2.46, 2.48], "Zn": [2.96, 2.97, 2.97, 2.99, 2.99], "Mg": [3.01]}, "largest_move_of_a_host_atom_Å": 0.23, "the_cell's_moment_μB": 3, "moment_on_the_guest_μB": 2.34, "highest_filled_orbital": {"eV": -0.17, "percent_on_the_guest": 2}, "lowest_empty_orbital": {"eV": 1.14, "percent_on_the_guest": 79}}, "+1": {"nearest_atoms_Å": {"Zn": [2.59, 2.59, 2.6, 2.65], "Se": [2.73, 2.74, 2.75, 2.88, 2.89, 2.9]}, "largest_move_of_a_host_atom_Å": 0.16, "the_cell's_moment_μB": 2, "moment_on_the_guest_μB": 1.88, "highest_filled_orbital": {"eV": 0.42, "percent_on_the_guest": 86}, "lowest_empty_orbital": {"eV": 2.63, "percent_on_the_guest": 7}}}}, "HSE06": {"moments_and_shares": "Hirshfeld's and Voronoi's, in our DFT code", "by_charge": {"+2": {"nearest_atoms_Å": {"Se": [2.45, 2.45, 2.45, 2.47], "Zn": [2.97, 2.99, 2.99, 3.0, 3.0], "Mg": [3.03]}, "largest_move_of_a_host_atom_Å": 0.23, "the_cell's_moment_μB": 3, "moment_on_the_guest_μB": 2.52, "highest_filled_orbital": {"eV": -0.2, "percent_on_the_guest": 1}, "lowest_empty_orbital": {"eV": 2.31, "percent_on_the_guest": 70}}, "+1": {"nearest_atoms_Å": {"Zn": [2.61, 2.62, 2.62, 2.67], "Se": [2.72, 2.73, 2.74, 2.85, 2.86, 2.87]}, "largest_move_of_a_host_atom_Å": 0.18, "the_cell's_moment_μB": 2, "moment_on_the_guest_μB": 1.89, "highest_filled_orbital": {"eV": -0.06, "percent_on_the_guest": 53}, "lowest_empty_orbital": {"eV": 3.22, "percent_on_the_guest": 4}}}}, "DD-RSH-CAM": {"moments_and_shares": "Hirshfeld's and Voronoi's, in our DFT code", "by_charge": {"+2": {"nearest_atoms_Å": {"Se": [2.47, 2.47, 2.47, 2.48], "Zn": [3.0, 3.01, 3.01, 3.01, 3.01], "Mg": [3.04]}, "largest_move_of_a_host_atom_Å": 0.21, "the_cell's_moment_μB": 3, "moment_on_the_guest_μB": 2.76, "highest_filled_orbital": {"eV": -0.23, "percent_on_the_guest": 0}, "lowest_empty_orbital": {"eV": 3.83, "percent_on_the_guest": 7}}, "+1": {"nearest_atoms_Å": {"Zn": [2.64, 2.64, 2.64, 2.68], "Se": [2.75, 2.75, 2.76, 2.84, 2.85, 2.85]}, "largest_move_of_a_host_atom_Å": 0.19, "the_cell's_moment_μB": 2, "moment_on_the_guest_μB": 1.95, "highest_filled_orbital": {"eV": -0.18, "percent_on_the_guest": 3}, "lowest_empty_orbital": {"eV": 3.91, "percent_on_the_guest": 4}}}}}, "structure": {"host": {"relaxed_in": "r²SCAN", "relaxed_by": "our DFT code", "cell": {"a": 11.404}, "sites": [["Mg", "4a", 0, 0, 0], ["Zn", "4b", 0.5, 0.5, 0.5], ["Zn", "24g", 0.0001, 0.25, 0.25], ["Se", "16e", 0.128, 0.128, 0.128], ["Se", "16e", 0.6251, 0.6251, 0.6251]], "starting_structure": "an ordered model of a disordered alloy, made by putting other elements into a structure from the Materials Project or the Crystallography Open Database and relaxing it with the learned potential PET-OMat"}, "defect_in_r²SCAN": {"supercell_vectors_Å": [[0.0, 11.404, 0.0], [-11.404, 0.0, 0.0], [0.0, 0.0, 11.404]], "the_16_nearest_atoms_from_the_guest_by_charge_Å": {"+2": [["Se", 1.44, -1.4, 1.39], ["Se", -1.41, 1.43, 1.39], ["Se", -1.42, -1.42, -1.41], ["Se", 1.45, 1.45, -1.4], ["Zn", 0.01, 0.01, 2.96], ["Zn", -2.97, 0.02, -0.03], ["Zn", 0.02, -2.97, -0.03], ["Zn", 0.0, 2.99, -0.03], ["Zn", 2.99, 0.0, -0.03], ["Mg", 0.02, 0.02, -3.01], ["Se", -4.24, -1.46, 1.38], ["Se", -1.46, -4.23, 1.38], ["Se", -1.43, -1.43, 4.26], ["Se", 1.49, 4.26, 1.38], ["Se", 4.26, 1.49, 1.38], ["Se", 1.46, 1.46, 4.26]], "+1": [["Zn", -1.46, -1.45, 1.57], ["Zn", 1.58, -1.45, -1.46], ["Zn", -1.45, 1.6, -1.46], ["Zn", 1.53, 1.53, 1.53], ["Se", 0.02, -2.73, 0.01], ["Se", -2.74, 0.03, 0.01], ["Se", 0.02, 0.03, -2.74], ["Se", 0.04, 0.05, 2.88], ["Se", 2.89, 0.06, 0.04], ["Se", 0.05, 2.9, 0.04], ["Zn", -1.39, -1.39, -4.22], ["Zn", -4.22, -1.39, -1.39], ["Zn", -1.39, -4.22, -1.39], ["Mg", 1.49, -4.21, 1.47], ["Mg", -4.22, 1.49, 1.47], ["Mg", 1.48, 1.49, -4.23]]}}}, "notes": {"on all the methods": ["Charges from +3 to −3 were calculated, in a supercell of 64 atoms whose images lie 11.4 Å apart. There, at one mean-value k-point, away from Γ, VASP relaxed 190 defect structures with PBEsol, and then, with r²SCAN, the best at each charge that the defect held. A relaxation stops, often at its first step in the second functional, once it is predicted to gain under 4 meV more in the first or 8 meV in the second (16 after its first step), and that gain is counted. One that runs out of steps may have up to 50 meV left. The size correction (after Kumagai and Oba) uses a static permittivity of 9.2. Of the structures in PBEsol, 96 began from random places, at charges of +2, +1, 0 and −1, and twelve of these came to no usable end. An earlier best structure at each such charge was also relaxed further in PBEsol, towards a tolerance of 0.2 meV. Where PBEsol left other forms near the best there, the lowest few were relaxed in r²SCAN too. Last, ten in PBEsol began from the best structure of a nearby charge. That stage, with its finds carried to nearby charges, lowered the first supercell's own state by 0.11 eV at 0, 0.11 eV at −1, 0.12 eV at −2 and 0.14 eV at −3. Since the first supercell's size can decide between close structures, one more of them, at a charge of +2, was relaxed in r²SCAN in a larger one too. No clearly lower state came of that.", "Only its likeliest places and some random ones were calculated, so a lower one may have been missed.", "A guest that takes a host atom's site, and leaves that atom between the others, can count as this defect too, but the search often misses such forms. The values aren't compared with those of the two as separate defects, which may cost less.", "Only the nearest neighbours are listed, so longer bonds may be left out.", "Every value leaves out spin–orbit coupling, which in r²SCAN narrows the host's gap by 0.12 eV (6%).", "The host was relaxed with its symmetry kept. On a coarser k-mesh that both codes took, VASP's gap with the supercell's PAW files differs from our DFT code's in HSE06 by −0.019 eV (−0.7%), and in DD-RSH-CAM by −0.023 eV (−0.7%).", "DD-RSH-CAM's share of exact exchange comes from the electronic permittivity in r²SCAN, and wasn't made self-consistent. Fitted to the screening in the random-phase approximation on r²SCAN's bands, its inverse range is 1.22 Å⁻¹.", "The search can still miss a lower structure. In 91 settled defects of a random sample, twelve further random starting structures at each charge that they held lowered the least energy at some Fermi level by over 0.1 eV in 11, in r²SCAN's first supercell. The median of those falls was 0.4 eV (17% of the gap), and the largest 1.9 eV. Counting unstable charges too, 27 of 424 states fell by over 0.1 eV. This record's search had one more round than was tested there, and how often that still misses a structure wasn't measured.", "At a charge of 0, −1, −2 and −3, the search's last stage replaced its earlier state, for a gain of under 0.5 eV. That earlier state could still be the lower in a larger supercell or a hybrid.", "To scale any error here, 0.1 eV is 4% of this crystal's gap in HSE06. The tests and other runs of ours that the methods' notes cite mostly used earlier builds of the programs."], "on r²SCAN": ["Aligned by the mean electrostatic potential, HSE06's valence-band top lies 0.34 eV below r²SCAN's, and its conduction-band bottom 0.20 eV above r²SCAN's, whose gap is 1.95 eV with the supercell's settings. Unless it is said below, a deep level stays put while those edges move, so its depth changes by that edge's shift.", "With r²SCAN, VASP also relaxed the states that are stable or nearly so in a larger supercell, of 128 atoms whose images lie 16.1 Å apart, and corrected them likewise. That changed their energies by +0.07 eV at +2, +0.03 eV at +1 and +0.06 eV at 0. The results include those changes, while the structures and the relaxation that follows a capture are the first cell's. Any other charge takes the change of the nearest one that was repeated. Counting from the valence-band top, the first cell alone gave (+2/+1) at 0.55 eV; (+1/0) not settled.", "The level (+1/0) isn't given: a further electron may well be held like the one before it, but this method can't show how deeply. It isn't known whether the defect can turn negative.", "At a charge of +2, with three unpaired electrons and 86% of the atoms' spin on one Co, it has 4 Se at 2.44 to 2.48 Å and 3 Zn at 2.97 Å. At a charge of +1, with two unpaired electrons and 95% of the atoms' spin on one Co, it has 4 Zn at 2.59 to 2.65 Å and 6 Se at 2.73 to 2.90 Å.", "At a charge of +2 the defect can capture an electron from the conduction-band bottom, which frees 1.98 eV. The atoms then rearrange, by 19.3 amu^½ Å in mass-weighted distance, and give 0.61 eV to phonons, so the emission peaks at 1.37 eV. Of that relaxation, 0.06 eV is the correction for the cell's size, mostly for the ions' polarisation beyond it. The motion and its forces are only those within the cell. An atom moves by 1.5 Å or more, even to the nearest copy of the final structure. Any error in HSE06's gap passes into these energies. So this capture's relaxation probably includes a step from one well to another, which one pair of parabolas doesn't describe, and no phonon energy, Huang–Rhys factor, barrier or width is given. This isn't the light of a transition within Co's own d or f shells, which wasn't calculated. In our tests of an earlier version of this method in GaN, emission peaks were 0.15 to 0.9 eV too low, or 4 to 26% of its gap.", "Where Co has a partly filled d or f shell, its levels are less sure, since r²SCAN misplaces such a shell.", "These further numbers aren't settled. By r²SCAN's own states, at +3, +2, +1, 0, −1, −2 and −3, (+1/0) lies 0.13 eV inside the conduction band.", "These numbers aren't settled, and are only for information. With the Fermi level at the valence-band top, the formation energy came out at 2.87 eV or less at a charge of 0. A bound isn't a run's energy, but that of the next charge with a weakly bound carrier added.", "With the Fermi level at the valence-band top, the formation energy is 5.79 eV at a charge of −1, 8.86 eV at −2 and 12.82 eV at −3. By these runs those charges are never stable, and in a larger cell the defect may not keep them.", "With the Fermi level less than 0.06 eV above the valence-band top its energy is below zero, so it would form until it had pushed the Fermi level back.", "The size correction reaches 1.7 eV in the first supercell, so the energy at a charge of +3 is less sure. HSE06 often makes so wide a gap too narrow, by a few tenths of an eV or, in the widest, by over 2 eV, so levels may lie further from one edge or both than is given, and one just inside the true gap may be missed. The edges' error also passes into the formation energies of charged states, and of those with a shallow or localised carrier.", "The chemical potentials rest on energies at 0 K in r²SCAN, by our DFT code, of the elements, the host and any competing phases, each relaxed within its symmetry and searched for lower magnetic states in small cells. Those phases were picked from lists of known and predicted crystals by earlier calculations and learned potentials' estimates, so one may have been missed. Unmeasured cells that seem to be only the host with a little of the guest weren't counted."], "on HSE06": ["Our DFT code then relaxed the perfect cell and eight of the defect's structures in HSE06, on the same lattice. The perfect cell's atoms hardly moved. The valence-band top and the gap of 2.50 eV are HSE06's by our DFT code for the crystal's own cell, whose atoms were relaxed likewise, but on a k-mesh and with its symmetry kept. That hardly changed the gap.", "At each structure's end our DFT code searched for a lower electronic state, with the net spin free. The atoms were held in that search, so it can miss a state that is lower only once they have moved. At a charge of −3 it found a state 0.15 eV lower, with a net moment of 0.0 μB, which isn't counted, since a carrier is in a band or a wide orbital there, which gains too much by exchange with itself in so small a cell.", "With r²SCAN, VASP also relaxed the states that are stable or nearly so in a larger supercell, of 128 atoms whose images lie 16.1 Å apart, and corrected them likewise. That changed their energies by +0.07 eV at +2, +0.03 eV at +1 and +0.06 eV at 0. HSE06 wasn't run in that cell, and its energies at those charges are given the same changes. Any other charge takes the change of the nearest one that was repeated.", "As the Fermi level rises through the gap, the defect's charge goes from +2 to +1, then 0. (+2/+1) lies 0.59 eV above the valence-band top and 1.91 eV below the conduction-band bottom. (+1/0) isn't settled: at a charge of 0, a further electron may well be held like the one before it, but this method can't show by how much. It isn't known whether the defect can turn negative.", "Counting from the valence-band top, the study from r²SCAN's energies, in the same gap, has (+2/+1) at 0.51 eV; (+1/0) not settled.", "At a charge of +2, with three unpaired electrons and 84% of the atoms' spin on one Co, it has 4 Se at 2.45 Å and 3 Zn at 2.98 Å. At a charge of +1, with two unpaired electrons and 94% of the atoms' spin on one Co, it has 4 Zn at 2.61 to 2.67 Å and 6 Se at 2.72 to 2.87 Å.", "In HSE06 some of the charge is in a band at a charge of +3, so that state is left out.", "The defect's own relaxation in HSE06 gained 0.01 eV at +2, 0.02 eV at +1, 0.02 eV at 0, 0.02 eV at −1, 0.03 eV at −2 and 0.03 eV at −3.", "At a charge of +2 the defect can capture an electron from the conduction-band bottom, which frees 1.91 eV. The atoms then rearrange, by 19.4 amu^½ Å in mass-weighted distance, and give 0.65 eV to phonons, so the emission peaks at 1.25 eV. Of that relaxation, 0.06 eV is the correction for the cell's size, mostly for the ions' polarisation beyond it. The motion and its forces are only those within the cell. An atom moves by 1.5 Å or more, even to the nearest copy of the final structure. Any error in HSE06's gap passes into these energies. So this capture's relaxation probably includes a step from one well to another, which one pair of parabolas doesn't describe, and no phonon energy, Huang–Rhys factor, barrier or width is given. This isn't the light of a transition within Co's own d or f shells, which wasn't calculated. This hybrid's light, as it's calculated here, wasn't checked against measurement.", "Where Co has a partly filled d or f shell, its levels are less sure, since its starting structures and spins come from semilocal functionals, and a hybrid too can misplace such a shell.", "These further numbers aren't settled. By HSE06's own states, at +3, +2, +1, 0, −1, −2 and −3, (+1/0) lies 0.58 eV inside the conduction band.", "HSE06 often makes so wide a gap too narrow, by a few tenths of an eV or, in the widest, by over 2 eV, so levels may lie further from one edge or both than is given, and one just inside the true gap may be missed."], "on DD-RSH-CAM": ["Our DFT code then relaxed the perfect cell and eight of the defect's structures in DD-RSH-CAM, on the same lattice. The perfect cell's atoms moved by up to 0.01 Å, which gained 0.02 eV, and the defect's structures were given the same moves beforehand. The valence-band top and the gap of 3.20 eV are DD-RSH-CAM's by our DFT code for the crystal's own cell, whose atoms were relaxed likewise, but on a k-mesh and with its symmetry kept. That hardly changed the gap. DD-RSH-CAM's share of exact exchange falls from 100% at short range to 16% at long range, which is the inverse of the crystal's electronic permittivity, and is half way between at 0.4 Å.", "At each structure's end our DFT code searched for a lower electronic state, with the net spin free. The atoms were held in that search, so it can miss a state that is lower only once they have moved. At a charge of −3 it found a state 1.60 eV lower, with a net moment of 2.0 μB, which isn't counted, since a carrier is in a band or a wide orbital there, which gains too much by exchange with itself in so small a cell.", "With r²SCAN, VASP also relaxed the states that are stable or nearly so in a larger supercell, of 128 atoms whose images lie 16.1 Å apart, and corrected them likewise. That changed their energies by +0.07 eV at +2, +0.03 eV at +1 and +0.06 eV at 0. DD-RSH-CAM wasn't run in that cell, and its energies at those charges are given the same changes. Any other charge takes the change of the nearest one that was repeated.", "As the Fermi level rises through the gap, the defect's charge goes from +2 to +1, then 0. (+2/+1) lies 1.78 eV above the valence-band top and 1.42 eV below the conduction-band bottom. (+1/0) isn't settled: at a charge of 0, a further electron may well be held like the one before it, but this method can't show by how much. It isn't known whether the defect can turn negative.", "Counting from the valence-band top, the study from r²SCAN's energies, in HSE06's gap of 2.5 eV, has (+2/+1) at 0.51 eV; (+1/0) not settled. That puts (+2/+1) 1.98 eV below HSE06's conduction-band bottom.", "At a charge of +2, with three unpaired electrons and 92% of the atoms' spin on one Co, it has 4 Se at 2.47 Å and 5 Zn at 3.01 Å. At a charge of +1, with two unpaired electrons and 96% of the atoms' spin on one Co, it has 4 Zn at 2.64 to 2.68 Å and 6 Se at 2.75 to 2.85 Å.", "In DD-RSH-CAM some of the charge is in a band at a charge of +3 and 0, so those are left out.", "The defect's own relaxation in DD-RSH-CAM gained 0.04 eV at +2, 0.03 eV at +1, 0.09 eV at −1, 0.24 eV at −2 and 0.12 eV at −3.", "At a charge of +1 the defect can capture a hole from the valence-band top, which frees 1.78 eV. The atoms then rearrange, by 19.5 amu^½ Å in mass-weighted distance, and give 0.55 eV to phonons, so the emission peaks at 1.23 eV. Of that relaxation, 0.15 eV is the correction for the cell's size, mostly for the ions' polarisation beyond it. The motion and its forces are only those within the cell. An atom moves by 1.5 Å or more, even to the nearest copy of the final structure. Any error in DD-RSH-CAM's gap passes into these energies. So this capture's relaxation probably includes a step from one well to another, which one pair of parabolas doesn't describe, and no phonon energy, Huang–Rhys factor, barrier or width is given. This isn't the light of a transition within Co's own d or f shells, which wasn't calculated. This hybrid's light, as it's calculated here, wasn't checked against measurement.", "Where Co has a partly filled d or f shell, its levels are less sure, since its starting structures and spins come from semilocal functionals, and a hybrid too can misplace such a shell.", "These further numbers aren't settled. A state at a charge of 0 isn't counted, since some of the charge is in a band. If it is counted, then by DD-RSH-CAM's own states, at +3, +2, +1, 0, −1, −2 and −3, (+1/0) lies 0.66 eV inside the conduction band. The energy of so spread an electron depends on the cell. At its one k-point, the perfect crystal's lowest empty level lies 0.85 eV above the conduction-band bottom, and the electron gains up to 0.26 eV by exchange with itself."]}, "run_times": ["HSE06 single point, with a search for lower states, in our DFT code, 2 runs (64 to 65 atoms): 665 to 3,507 s each on 8 vCPUs (Intel Xeon).", "HSE06 relaxation, with a search for lower states, in our DFT code, 9 runs (64 to 65 atoms): 282 to 6,125 s each on 8 vCPUs (AMD EPYC, Intel Xeon).", "HSE06 band edges of the host in our DFT code, 2 runs (16 atoms): 51 to 56 s each on 16 vCPUs (AMD EPYC, Intel Xeon).", "HSE06 relaxation of the host's own cell in our DFT code (16 atoms): 105 s on 8 vCPUs (Intel Xeon).", "DD-RSH-CAM single point, with a search for lower states, in our DFT code, 2 runs (64 to 65 atoms): 967 to 3,800 s each on 8 vCPUs (Intel Xeon).", "DD-RSH-CAM relaxation, with a search for lower states, in our DFT code, 10 runs (64 to 65 atoms): 1,434 to 18,345 s each on 8 vCPUs (Intel Xeon).", "DD-RSH-CAM band edges of the host in our DFT code, 2 runs (16 atoms): 73 to 107 s each on 16 vCPUs (AMD EPYC).", "DD-RSH-CAM relaxation of the host's own cell in our DFT code (16 atoms): 224 s on 8 vCPUs (Intel Xeon).", "HSE06 single point of a reference in our DFT code (2 atoms): 239 s on 8 vCPUs (AMD EPYC).", "r²SCAN single point, with a search for lower states, in our DFT code, 3 runs (64 to 65 atoms): 201 to 541 s each on 8 vCPUs (Intel Xeon).", "r²SCAN single point of a reference in our DFT code (2 atoms): 28 s on 8 vCPUs (AMD EPYC)."]}